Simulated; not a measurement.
{"formula": "Eu2Co12P7", "space_group": "P-6", "property": "magnetic ground state among collinear orders", "method": {"name": "r²SCAN", "program": "dft", "known_error": "On metals of V to Ni other than oxides and halides in our tests, it told rightly whether a magnet has a net moment or is an antiferromagnet in 82 of 96, made strong magnets' net moments 14% too large on average, and gave moments to 13 of 22 that have no magnetic order. Its competing phases and elements may have used any of our builds. Put on one zero, their energies agreed within 0.13 meV per atom in nine of ten, but about one magnetic run in fifty ended in another state."}, "notes": ["The moments are spins alone, and a site's is that within a sphere whose radius is about 0.4 of its atom's shortest bond.", "A label such as Eu1 counts that element's sites, in the structure's order.", "The polarisation is averaged over about 0.1 eV.", "Moments that are too large can reverse the polarisation's sign, as they do in iron.", "Eu's filled 4f levels lie too high, and can add states of one spin at the Fermi level, so the polarisation may be far too large.", "r²SCAN puts Eu's filled 4f levels too high, which narrows the gap of a compound of divalent Eu or closes it, and its volume can be 5% too small. It also binds trivalent Eu too weakly, by about 0.6 eV for each Eu atom beyond its usual error, in our test against measurement. r²SCAN puts the magnetic metals Cr, Fe and Co too low in energy beside many of their compounds, so one that has been made can seem unstable, most of all where that element is among its competing phases.", "In our tests r²SCAN made most magnetic metals' net moments too large, a few by over half. A weak moment can be several times too large, and even a large one may not be real."], "caution": "Some of these results are doubtful; see the notes after them.", "structure": {"cell": {"a": 8.972, "c": 3.639}, "sites": [["Eu", "1a", 0, 0, 0], ["Eu", "1d", "1/3", "2/3", 0.5], ["Co", "3j", 0.0912, 0.3904, 0], ["Co", "3j", 0.395, 0.2161, 0], ["Co", "3k", 0.0495, 0.7625, 0.5], ["Co", "3k", 0.5494, 0.1265, 0.5], ["P", "1e", "2/3", "1/3", 0], ["P", "3j", 0.0774, 0.636, 0], ["P", "3k", 0.2665, 0.0426, 0.5]], "relaxed_in": "r²SCAN", "starting_structure": "a calculated one from the Materials Project"}, "values": {"magnetic_order": "ferromagnetic", "kind_of_order_is_decided_in_this_method": false, "net_moment_μB_per_formula_unit": 21.55, "magnetisation_T": 0.99, "site_moments_μB": {"Eu1": 6.52, "Eu2": 6.48, "Co1": 0.82, "Co2": 0.5, "Co3": 0.27, "Co4": 1.42}, "spin_polarisation_at_fermi_level_percent": 76, "list_of_orders": [{"order": "parallel spins", "energy_meV_per_magnetic_atom": 0}, {"order": "spins opposed in none of the Co2–Co3 pairs at 2.57 Å, none of the Co1–Co2 pairs at 3.77 Å, all of the Eu1–Eu2 pairs at 5.49 Å and all of the Co1–Eu2 pairs at 2.96 Å", "energy_meV_per_magnetic_atom": 3.6}, {"order": "spins opposed in none of the Co2–Co3 pairs at 2.57 Å, none of the Co1–Co2 pairs at 3.77 Å, all of the Eu1–Eu2 pairs at 5.49 Å and none of the Co1–Eu2 pairs at 2.96 Å", "energy_meV_per_magnetic_atom": 5.0}]}, "ground_state": {"method": "r²SCAN", "program": "dft", "energy_above_hull_meV_per_atom": 3}, "notes_on_the_results": {"notes": ["By their coarse meshes of k-points, the list's energies can be several meV off.", "The magnetic order is undecided, since the lowest states are too close to rank with confidence. One of them has a net moment of 8.5 μB per formula unit, and the values are for another.", "This is the lowest state found from 87 collinear starts. The list's distances and energies, per magnetic atom, are from rougher runs with fewer k-points, on the structure relaxed from parallel spins. With the two compared states relaxed and with the full k-points, the best other state lies 2.9 meV per magnetic atom higher. The list leaves out further states, from +12.3 up. The atoms that count as magnetic here are all of the Eu and 3/4 of the Co."]}}